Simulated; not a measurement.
{"material": "amorphous Sn₇₆Si₂₄ oxide", "nominal_atomic_percent": {"O": 66.67, "Si": 8.0, "Sn": 25.33}, "how_its_cells_were_made": "The learned potential PET-MAD-S 1.6 cooled 6 melts of about 100 atoms (starting temperature 3500 to 4000 K) at 76 to 89 K/ps, with its pressure corrected to DFT's, to 45% of their starting temperature, and then to 300 K in a few ps. VASP, in r²SCAN+rVV10 without spin, then relaxed each glass's atoms and volume at 0 K. Springs kept the hot anions from pairing. So fast a quench leaves more disorder than a real glass has, and the composition may really crystallise or unmix.", "cells": 6, "density": {"method": "The volume that VASP's r²SCAN+rVV10 gave after the learned potential's quench.", "known_error": "It was 4% from the measured density (root mean square) in 45 oxide glasses and dense films.", "g_per_cm3": 5.43}, "thermal_conductivity": {"method": "Calculated by the harmonic theory of Allen and Feldman, in r²SCAN+rVV10 without spin, by our plane-wave PAW DFT code. That relaxed each cell's atoms again at its volume, to 0.003 eV/Å, and found its force constants by perturbation theory, at 500 eV and Γ. They were interpolated to 4×4×4 wavevectors, with the long-ranged forces of the Born charges. A mode's diffusivity sums its couplings to the others by the heat flux, and we gave that sum's delta function a Gaussian's standard deviation of 1.2 meV, which is four spacings of the lower half of the modes. The modes have Bose–Einstein statistics, and the structure is frozen at every temperature. Anharmonicity, the long free paths of sound waves, any electrons' heat and a film's interfaces are left out.", "known_error": "It usually reads low, and it failed its check on films. For about 55 bulk oxide glasses at room temperature, it gave a median 0.8 of the measured value, and 0.65 to 1.1 for eight in ten. About a quarter of those were measured as diffusivities, which we multiplied by our own heat capacities. For 19 oxide and nitride films the median was 0.8 too, but that range was 0.5 to 1.6, and it predicted the changes between one laboratory's films no better than assuming none. In–Zn and In–Ga–Zn oxides read 0.45 to 0.75, and no oxide of Hf or Zr could be checked. Other temperatures are nearly unchecked, and the cold values can be much lower still, as Si₃N₄'s was at 100 K.", "numerical_tests": "In tests on three to fourteen oxide cells each, other k-points, a higher cutoff or HSE06 moved the value at 300 K by under 2%. Twice the atoms moved Al₂O₃'s by 2%, and SiO₂'s by −1 ± 8%. VASP's force constants, with our own sum, agreed within 3% in two cells.", "at_300_k_w_per_m_k": 0.668, "its_standard_error_over_the_cells": 0.02, "by_cell_at_300_k_w_per_m_k": {"1": 0.717, "2": 0.681, "3": 0.675, "4": 0.588, "5": 0.7, "6": 0.646}, "thermal_diffusivity_at_300_k_mm2_per_s": 0.297, "by_temperature_w_per_m_k": {"100 K": 0.378, "150 K": 0.495, "200 K": 0.574, "250 K": 0.629, "300 K": 0.668, "400 K": 0.717, "500 K": 0.744, "600 K": 0.761}}, "minimum_thermal_conductivity": {"method": "Cahill and Pohl's formula, for comparison, with the speeds of sound from Voigt's averages of VASP's r²SCAN+rVV10 elastic constants. For those a learned potential proposed how the ions follow a strain.", "known_error": "For about 75 oxides and nitrides, the value at 300 K was a median 1.0 times the measured one, and 0.7 to 1.6 for eight in ten. Such cells' Young's moduli average about a fifth under the measured ones, so the speeds are probably a tenth low.", "longitudinal_and_transverse_speeds_km_per_s": [4.98, 2.69], "at_300_k_w_per_m_k": 0.93, "at_high_temperature_w_per_m_k": 1.0}, "thermodynamics": {"method": "Our harmonic sums over the same r²SCAN+rVV10 modes of our DFT code, at constant volume.", "known_error": "They weren't checked against measurements. They leave out anharmonicity, expansion, the glass transition and the configurational entropy.", "heat_capacity_j_per_g_k": {"100 K": 0.168, "150 K": 0.253, "200 K": 0.321, "250 K": 0.373, "300 K": 0.414, "400 K": 0.469, "500 K": 0.502, "600 K": 0.523}, "vibrational_entropy_at_300_k_j_per_k_and_mole_of_atoms": 18.4, "zero_point_energy_mev_per_atom": 77.1}, "vibrations": {"method": "Our sums over the same harmonic r²SCAN+rVV10 modes and Allen–Feldman diffusivities of our DFT code, with the cells pooled. A participation ratio is 1 where all atoms share a mode's energy equally.", "known_error": "They weren't checked against measurements. In four cells of various glasses, VASP's wavenumbers agreed within about 5 cm⁻¹ (root mean square). So small a cell describes the lowest band poorly, and overstates a localised mode's participation ratio.", "columns": ["per cent of the modes", "their mean diffusivity in mm²/s", "per cent of the conductivity at 300 K", "their mean participation ratio at Γ", "per cent of the infrared intensity at Γ, by the Born charges of every cell"], "by_wavenumber_per_cm": {"0 to 100": [8.3, 0.613, 23.8, 0.26, 1.0], "100 to 200": [17.8, 0.403, 32.6, 0.34, 5.2], "200 to 300": [15.6, 0.274, 18.0, 0.37, 9.3], "300 to 400": [11.6, 0.188, 8.3, 0.3, 10.9], "400 to 500": [11.7, 0.192, 7.3, 0.26, 15.7], "500 to 600": [11.7, 0.185, 5.9, 0.24, 14.2], "600 to 700": [7.8, 0.143, 2.5, 0.15, 9.5], "700 to 800": [5.2, 0.079, 0.7, 0.07, 7.1], "800 to 900": [3.6, 0.079, 0.4, 0.06, 7.4], "900 to 1000": [3.7, 0.061, 0.2, 0.06, 8.4], "1000 to 1100": [2.5, 0.118, 0.2, 0.06, 10.1], "1100 to 1200": [0.5, 0.061, 0.0, 0.02, 1.3]}}, "dielectric_response": {"method": "Perturbation theory in r²SCAN+rVV10 by our DFT code, on a shifted 2×2×2 mesh, with the ions' part from the harmonic modes at Γ. One soft mode can dominate that part in a cell, so these are medians over every cell.", "known_error": "These weren't themselves checked against measurements. In 356 oxide cells both constants were a median 2% above those of a method in VASP, whose static constant erred by about 25% against measured oxides. That one was 1.6 to 1.8 times too high for five of nine films with much La or Zr, and only 0.4 to 0.6 of the four highest measured constants, those of Nb₂O₅, SrTa₂O₆, LaLuO₃ and a bismuth borate.", "electronic_dielectric_constant": 3.67, "static_dielectric_constant": 11.8, "mean_born_charges_e": {"O": -1.93, "Si": 3.41, "Sn": 4.01}}, "run_times": ["r²SCAN+rVV10 relaxation, perturbation theory with a field and Allen–Feldman sums in our DFT code, 6 runs (99 to 102 atoms): 525 to 722 s each on 16 vCPUs (AMD EPYC)."]}